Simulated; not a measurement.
{"formula": "GaAs", "crystal": "GaAs", "space_group": "F-43m", "property": "how much a point defect lowers the lattice thermal conductivity", "of": {"defect": "Pt between the atoms", "charge": 0, "unpaired_electrons": 0, "masses_amu": {"Pt": 195.1}, "1e20_per_cm3_as_percent_of_the_atoms": 0.23}, "series": ["Defects between the atoms in GaAs, at a charge of 0, as scatterers of heat", "Pt between the atoms in GaAs, at each charge, as a scatterer of heat", "Pt between the atoms in different crystals, at a charge of 0, as a scatterer of heat"], "method": {"programs": "VASP 6.6.1 for the forces, phono3py 4.13 for three-phonon scattering and the Boltzmann equation, FourPhonon 1.3 for four-phonon scattering, and our own scripts for the sum over the three lowest branches, isotope scattering (by Tamura's formula), relaxations, force constants and T-matrix", "steps": ["The defect's spin and starting structure were taken from a separate search of ours in VASP, among several structures. By that search's energies in r²SCAN, set against HSE06's band edges, this is its stable charge for Fermi levels from 0.2 to 1.36 eV above the valence-band top, in a gap of 1.36 eV.", "It was relaxed in r²SCAN in supercells of 64 and 216 sites, and from r²SCAN's structure in HSE06 and in PBEsol in 64, each at that method's own lattice constants. Since one k-point can distort a defect in the small supercell, r²SCAN relaxed it there with 4 symmetric ones, and the force that one alone then leaves was taken out of the other two methods' relaxations. Its distances and stretching constants are given for the large supercell in r²SCAN, and for the small one in the other two.", "In each of those, force constants were calculated for the guest and its first neighbours, and for any far-moved or spin-bearing atoms and their neighbours, by moves of ±0.02 Å, with symmetry used for equivalent atoms. In r²SCAN's small supercell that was done for the nearest 15 atoms, out to about the second neighbours, and every method takes the outer ones' part from there. HSE06 and PBEsol take the change from the small supercell to the large one from r²SCAN. Further out, to about 11 Å, the change in the force constants comes from the defect's strain and the pure crystal's third-order constants.", "Each phonon's rate of scattering is the T-matrix's, which holds to all orders for one defect in an endless crystal (after Mingo and others, 2010). It's averaged over the defect's orientations, multiplied by the concentration, and added to the phonon's other rates. A rate that is given for a frequency is a weighted mean over the phonons within about 12% of it, each scaled to it as the fourth power (or within about 20% and as the square, for the pure crystal's). So near a sharp resonance it can be far from the rate at that very frequency. Mass and bonds interfere, so their separate parts don't add up to the whole. A resonance here is a frequency at which one scattering channel's phase shift rises through an odd multiple of π/2, where that channel scatters as strongly as it can. It may be sharp or very broad, and is counted only if the shift goes on by at least 0.1π before it falls back. The shifts are found with the crystal's spectrum smoothed over about 0.2% of its highest frequency, so a resonance that needs a sharper feature of that spectrum, such as a flat band's edge, isn't counted. In 200 tests on coarser grids of frequencies and wavevectors, 96% gave the same result within 3%. In the others the lowest resonance moved by up to 60%, or was found on only one grid.", "The pure crystal was relaxed in each method, at 0 K and with no thermal expansion. HSE06's was relaxed in r²SCAN with the hybrid's change in the forces and stress added, as found in a supercell of 64 atoms.", "Its harmonic force constants come from moving each atom by ±0.02 Å, in r²SCAN in a supercell of 216 atoms. HSE06's and PBEsol's are those, plus the method's own difference from r²SCAN in 64 atoms. Each supercell has one k-point, away from Γ, and a cutoff of 420 eV. The host's Ga has its d shell in the PAW core. The dipoles' long-range part has VASP's Born charges in PBEsol, and the electronic permittivity in r²SCAN from our DFT code. It's multiplied by 1.01 in HSE06 and 0.88 in PBEsol, as fitted to their distant force constants.", "Its third- and fourth-order constants were fitted to the forces in small, randomly shaken supercells, in r²SCAN and in PBEsol. HSE06 has no fit of its own. It takes r²SCAN's, with the third order multiplied by 1.03, the ratio of the two methods' cubic forces in one shaken supercell.", "The conductivity is the lattice's alone, with three-phonon, four-phonon and natural isotope scattering, and is a mean over directions unless one is named. Relaxation times were summed over a mesh of 29,791 wavevectors, except in the three lowest branches, which our own script summed over 6,000 distinct ones that crowd towards Γ. There the three- and four-phonon rates are interpolated, with the three-phonon ones near Γ calculated on meshes two and four times as fine. For longer waves than were calculated, both are taken to fall as the square of the frequency. What the full solution of the Boltzmann equation adds to the relaxation times' result was taken from a mesh of 9,261 wavevectors, and the tunnelling between branches was added."], "known_error": "This method missed our pass mark against measurements at 300 K. For 11 impurities that give few free carriers, r²SCAN's added thermal resistivity is typically off by a factor of 1.6, either way, where the mark was 1.5. The worst three are off by 2.5 to 3, and the conductivity itself typically by 22%. Of 21 pairs of their samples that differ clearly, 15 are in the right order. A twelfth impurity gave no result. No interstitial is in that check. The change in the force constants is cut off beyond the nearest atoms, in every method alike. Against r²SCAN's own forces for a frozen sound wave, on ten dopants, that put the bonds' part of the scattering off by about 10% in the middle of the acoustic band, and by a typical factor of 1.5 (2.7 at worst) at the lowest frequencies tested, either way. Against published calculations of 12 defects, r²SCAN's added resistivity is within 40% for nine. For three shallow dopants it's about two to four times smaller than theirs, which we haven't explained."}, "results": {"r²SCAN": {"mean_conductivity_at_300_K_W_per_m_K": {"pure": 43.2, "1e17 per cm³": 43.0, "1e18 per cm³": 41.8, "1e19 per cm³": 35.1, "1e20 per cm³": 17.7, "1e21 per cm³": 5.15}, "defects_per_cm3_that_lower_it_by": {"a tenth": 4.1e+18, "half": 6.3e+19}, "with_1e20_defects_per_cm3": {"fall_at_300_K_percent": 59, "added_thermal_resistivity_at_300_K_m_K_per_kW": 33, "conductivity_at_300_K_with_part_of_the_scattering_W_per_m_K": {"the change of the bonds alone, as if the guest had no mass": 16.8}, "other_conductivities_W_per_m_K": {"at 200 K": {"pure": 70.5, "with_defects": 22.4}, "at 400 K": {"pure": 30.7, "with_defects": 14.7}, "at 600 K": {"pure": 19.0, "with_defects": 11.0}, "with boundaries that limit free paths to 20 nm, at 300 K": {"pure": 7.19, "with_defects": 5.07}, "with boundaries that limit free paths to 100 nm, at 300 K": {"pure": 16.6, "with_defects": 8.9}, "with boundaries that limit free paths to 1000 nm, at 300 K": {"pure": 31.2, "with_defects": 12.8}}, "below_which_half_of_the_heat_is_carried_by_relaxation_times_at_300_K": {"frequency_THz": {"pure": 1.8}, "free_path_nm": {"pure": 190}}, "mean_scattering_rates_of_phonons_at_300_K_per_ns": {"0.5 THz": {"by_the_defects": 280, "by_their_bonds_alone": 0.75, "in_the_pure_crystal": 2.2}, "1 THz": {"by_the_defects": 6.6, "by_their_bonds_alone": 210, "in_the_pure_crystal": 4.8}, "1.5 THz": {"by_the_defects": 53, "by_their_bonds_alone": 54, "in_the_pure_crystal": 9.0}, "2 THz": {"by_the_defects": 75, "by_their_bonds_alone": 70, "in_the_pure_crystal": 30}, "3 THz": {"by_the_defects": 93, "by_their_bonds_alone": 92, "in_the_pure_crystal": 49}, "4 THz": {"by_the_defects": 58, "by_their_bonds_alone": 43, "in_the_pure_crystal": 85}}}, "lowest_resonance": {"frequency_THz": 0.49}, "the_guest's_neighbours": [{"to": "3 Ga", "distance_Å": 2.48, "stretching_constant_eV_per_Å2": 4.8}, {"to": "3 As", "distance_Å": 2.52, "stretching_constant_eV_per_Å2": 4.4}], "principal_stiffnesses_against_moving_that_atom_alone_eV_per_Å2": {"Pt": [2.1, 6.8, 6.8]}}, "HSE06": {"mean_conductivity_at_300_K_W_per_m_K": {"pure": 46.9, "1e17 per cm³": 46.7, "1e18 per cm³": 45.0, "1e19 per cm³": 37.3, "1e20 per cm³": 19.0, "1e21 per cm³": 6.43}, "defects_per_cm3_that_lower_it_by": {"a tenth": 3.3e+18, "half": 5.9e+19}, "with_1e20_defects_per_cm3": {"fall_at_300_K_percent": 60, "added_thermal_resistivity_at_300_K_m_K_per_kW": 31, "conductivity_at_300_K_with_part_of_the_scattering_W_per_m_K": {"the change of the bonds alone, as if the guest had no mass": 19.3}, "other_conductivities_W_per_m_K": {"at 200 K": {"pure": 76.5, "with_defects": 24.5}, "at 400 K": {"pure": 33.4, "with_defects": 15.7}, "at 600 K": {"pure": 20.8, "with_defects": 11.7}, "with boundaries that limit free paths to 20 nm, at 300 K": {"pure": 7.42, "with_defects": 5.23}, "with boundaries that limit free paths to 100 nm, at 300 K": {"pure": 17.3, "with_defects": 9.26}, "with boundaries that limit free paths to 1000 nm, at 300 K": {"pure": 33.3, "with_defects": 13.3}}, "below_which_half_of_the_heat_is_carried_by_relaxation_times_at_300_K": {"frequency_THz": {"pure": 1.8}, "free_path_nm": {"pure": 220}}, "mean_scattering_rates_of_phonons_at_300_K_per_ns": {"0.5 THz": {"by_the_defects": 0.55, "by_their_bonds_alone": 0.14, "in_the_pure_crystal": 1.9}, "1 THz": {"by_the_defects": 24, "by_their_bonds_alone": 6.3, "in_the_pure_crystal": 4.4}, "1.5 THz": {"by_the_defects": 37, "by_their_bonds_alone": 130, "in_the_pure_crystal": 7.9}, "2 THz": {"by_the_defects": 66, "by_their_bonds_alone": 64, "in_the_pure_crystal": 27}, "3 THz": {"by_the_defects": 94, "by_their_bonds_alone": 87, "in_the_pure_crystal": 50}, "4 THz": {"by_the_defects": 53, "by_their_bonds_alone": 48, "in_the_pure_crystal": 70}}}, "lowest_resonance": {"frequency_THz": 0.78}, "the_guest's_neighbours": [{"to": "3 Ga", "distance_Å": 2.48, "stretching_constant_eV_per_Å2": 4.8}, {"to": "3 As", "distance_Å": 2.51, "stretching_constant_eV_per_Å2": 4.6}], "principal_stiffnesses_against_moving_that_atom_alone_eV_per_Å2": {"Pt": [1.9, 7.5, 7.5]}}, "PBEsol": {"mean_conductivity_at_300_K_W_per_m_K": {"pure": 36.9, "1e17 per cm³": 36.7, "1e18 per cm³": 35.4, "1e19 per cm³": 29.2, "1e20 per cm³": 15.3, "1e21 per cm³": 5.51}, "defects_per_cm3_that_lower_it_by": {"a tenth": 3.2e+18, "half": 6.1e+19}, "with_1e20_defects_per_cm3": {"fall_at_300_K_percent": 58, "added_thermal_resistivity_at_300_K_m_K_per_kW": 38, "conductivity_at_300_K_with_part_of_the_scattering_W_per_m_K": {"the change of the bonds alone, as if the guest had no mass": 15.6}, "other_conductivities_W_per_m_K": {"at 200 K": {"pure": 61.0, "with_defects": 20.2}, "at 400 K": {"pure": 26.2, "with_defects": 12.5}, "at 600 K": {"pure": 16.1, "with_defects": 9.19}, "with boundaries that limit free paths to 20 nm, at 300 K": {"pure": 6.14, "with_defects": 4.36}, "with boundaries that limit free paths to 100 nm, at 300 K": {"pure": 13.6, "with_defects": 7.42}, "with boundaries that limit free paths to 1000 nm, at 300 K": {"pure": 25.8, "with_defects": 10.5}}, "below_which_half_of_the_heat_is_carried_by_relaxation_times_at_300_K": {"frequency_THz": {"pure": 1.6}, "free_path_nm": {"pure": 250}}, "mean_scattering_rates_of_phonons_at_300_K_per_ns": {"0.5 THz": {"by_the_defects": 2.6, "by_their_bonds_alone": 0.23, "in_the_pure_crystal": 1.9}, "1 THz": {"by_the_defects": 9.7, "by_their_bonds_alone": 95, "in_the_pure_crystal": 5.0}, "1.5 THz": {"by_the_defects": 40, "by_their_bonds_alone": 38, "in_the_pure_crystal": 11}, "2 THz": {"by_the_defects": 82, "by_their_bonds_alone": 94, "in_the_pure_crystal": 44}, "3 THz": {"by_the_defects": 95, "by_their_bonds_alone": 90, "in_the_pure_crystal": 70}, "4 THz": {"by_the_defects": 70, "by_their_bonds_alone": 56, "in_the_pure_crystal": 130}}}, "lowest_resonance": {"frequency_THz": 0.6}, "the_guest's_neighbours": [{"to": "3 Ga", "distance_Å": 2.49, "stretching_constant_eV_per_Å2": 4.7}, {"to": "3 As", "distance_Å": 2.52, "stretching_constant_eV_per_Å2": 4.2}], "principal_stiffnesses_against_moving_that_atom_alone_eV_per_Å2": {"Pt": [1.5, 6.9, 6.9]}}}, "agreement": "At 300 K, 1e20 of these defects per cm³ lower the mean conductivity by 59% in r²SCAN, 60% in HSE06 and 58% in PBEsol. So the methods roughly agree on the added resistivity, whose largest value is 1.21 times the smallest. The lowest resonance is at 0.49 THz in r²SCAN, 0.78 THz in HSE06 and 0.6 THz in PBEsol.", "structure": {"host": {"cell_in_Å": {"r²SCAN": {"a": 5.672}, "HSE06": {"a": 5.667}, "PBEsol": {"a": 5.683}}, "sites_in_r²SCAN": [["Ga", "4a", 0.0, 0.0, 0.0], ["As", "4c", 0.25, 0.25, 0.25]], "starting_structure": "a measured one from the Crystallography Open Database"}, "the_guest's_place_in_r²SCAN_as_fractions_of_the_cell": [0.88, 0.879, 0.62], "nearby_atoms_in_r²SCAN_in_Å_from_the_guest_with_x_along_a_and_y_in_the_plane_of_a_and_b": [["Pt", 0.0, 0.0, 0.0], ["Ga", 0.72, -2.25, -0.72], ["Ga", 0.72, 0.72, 2.26], ["Ga", -2.26, 0.72, -0.72], ["As", -0.77, 2.28, 0.77], ["As", 2.27, -0.77, 0.77], ["As", -0.77, -0.77, -2.27], ["As", 2.08, 2.09, -2.09], ["Ga", -2.12, -2.11, 2.11], ["Ga", 3.56, 0.69, -0.69], ["Ga", 0.69, 3.57, -0.69], ["Ga", 0.69, 0.69, -3.56], ["As", -0.73, -0.73, 3.61], ["As", -3.61, -0.73, 0.73], ["As", -0.73, -3.61, 0.73]]}, "notes": {"on all the methods": ["These values are for this defect alone, spread at random, with no clusters or precipitates. The higher concentrations may be far more than the crystal can dissolve.", "Spin–orbit coupling is left out.", "In r²SCAN, the added resistivity at 1e20 per cm³ changes by 1% without the finest mesh of wavevectors, by relaxation times, and by 0.45% if the second neighbours' own force constants come from the strain alone.", "The pure crystal's own force constants and scattering rates were calculated once beforehand, in 113 core-hours, which the runs below leave out."], "on r²SCAN": ["The guest is held so loosely that it would move by 0.31 Å (root mean square) along its softest direction at 300 K, against 0.09 Å in the pure crystal. Harmonic force constants describe that poorly, so these values are rough."], "on HSE06": ["The guest is held so loosely that it would move by 0.20 Å (root mean square) along its softest direction at 300 K, against 0.09 Å in the pure crystal. Harmonic force constants describe that poorly, so these values are rough."], "on PBEsol": ["The guest is held so loosely that it would move by 0.25 Å (root mean square) along its softest direction at 300 K, against 0.10 Å in the pure crystal. Harmonic force constants describe that poorly, so these values are rough.", "Left free, it lost some of the symmetry of r²SCAN's structure in the small supercell, but gained under 1 meV by that. The single k-point lacks that symmetry too and is the likely cause, so it was relaxed again with the symmetry held, and that is the structure used."]}, "run_times": ["r²SCAN relaxation in VASP, 4 runs (65 to 217 atoms): 706 to 1,610 s each on 32 vCPUs (AMD EPYC).", "r²SCAN relaxation in VASP (65 atoms): 114 s on 16 vCPUs (Intel Xeon).", "r²SCAN force constants in VASP (65 atoms): 1,832 s on 16 vCPUs (AMD EPYC).", "the change in the force constants, and the supercell's stability, 5 runs: 2 s each on 4 vCPUs (AMD EPYC).", "r²SCAN force constants in VASP, 7 runs (217 atoms): 1,070 to 2,056 s each on 32 vCPUs (AMD EPYC, Intel Xeon).", "the T-matrix, and the Boltzmann equation in phono3py, 3 runs: 280 to 309 s each on 16 vCPUs (Intel Xeon).", "the scattering's phase shifts, for any resonances, 3 runs: 55 to 78 s each on 16 vCPUs (AMD EPYC, Intel Xeon).", "HSE06 relaxation in VASP (65 atoms): 522 s on 16 vCPUs (AMD EPYC).", "HSE06 force constants in VASP (65 atoms): 2,260 s on 16 vCPUs (AMD EPYC).", "PBEsol relaxation in VASP, 9 runs (65 atoms): 35 to 361 s each on 16 vCPUs (AMD EPYC).", "PBEsol force constants in VASP (65 atoms): 294 s on 16 vCPUs (AMD EPYC)."]}